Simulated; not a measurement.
{"title": "Diffusion of Pd through IrO₂, by Ir vacancies", "series": ["Guests in IrO₂, on the Ir site", "Pd in conducting borides, oxides and phosphides, on a metal's site"], "method": "Plane-wave PAW DFT in our DFT code, in a neutral periodic cell of the ideal crystal, of fixed size, at 0 K, with no zero-point energy or spin–orbit coupling. The learned potential PET-MAD-S 1.6 proposed starting structures, and gives none of the values. r²SCAN relaxed them with quicker settings: a 2×2×2 k-mesh, a smearing of 0.2 eV, coarser grids, larger cores for a host's late metals, and plane waves that fade out around 390 eV. r²SCAN's energies are single points at those structures, on a 5×5×5 mesh (interpolated from a coarser one) with that cutoff at 570 eV and a search for lower electronic and magnetic states, and are extrapolated from a smearing of 0.1 eV to none. PBEsol, RPBE and optB86b-vdW gave single points on the coarse mesh, with spin only where r²SCAN has moments and with those structures stretched to each one's own lattice, and take r²SCAN's correction for the mesh.", "search": "The potential found 20 forms and tried 103 paths between them. r²SCAN then made 20 relaxations, screened the saddles that could matter by single points, and made 16 climbing-image elastic bands, from bent starts. No saddle's vibrations were calculated. The search allows one vacancy, within 5.7 Å of the guest, and at most one host atom on a wrong site, so it leaves out clusters of vacancies. This is diffusion through the perfect lattice, while in a real film grain boundaries are often much faster.", "definitions": "The migration barrier is the highest saddle of the lowest path found on which the guest can travel without end, over the defect's lowest form. The pair has to travel as a whole, so the vacancy must also get round the guest, or leave it and come back. A binding energy is positive where the two attract. The activation energies are the highest saddle over the lone guest on its site, with and without the cost of making the vacancy, and hold at low temperature while few guests are paired. But where a vacancy costs less than the binding energy, most guests on these sites are paired in equilibrium, so the one with equilibrium vacancies counts from the pair, and equals the migration barrier. Clusters aren't allowed for. A guest that prefers another sort of site has to pay that difference too. A removed host atom goes to a reservoir at either of two limits. Each is where the host meets that pure element (face-centred cubic Ir; O₂ gas) or, if that comes first, where the other element's vacancies cost nothing. Each method has its own limits, which are named as in r²SCAN. These are outer bounds, which ignore antisites, the host's other compounds and any that the guest would form. A relaxation volume is by how much the defect would swell the crystal at a fixed shape (which the bulk modulus also assumes), and directions are on the conventional cell's three axes.", "known_errors": "Against measurements, the main method's activation energies with equilibrium vacancies, taken at a pure element's chemical potential or midway between the two and not at these records' narrower limits, were 51% off on average (2.25 eV, and at worst 101% too high, for Mo in MoSi₂) for 10 cases in TiC, ZrC, NbC, NiAl, MoSi₂, TiSi₂, CoSi₂ and TiN, and 9 were too high. That misses our mark for the values. The other functionals erred alike. The cell's size and the search's limits explain a part. The rest, which wasn't tested, is probably that real samples are off stoichiometry, and diffuse by clusters of defects or along boundaries. So diffusion in a real film may be many decades faster. The barrier wasn't checked apart from the other terms. In tests, a final mesh 1.6 times as dense moved 9 barriers by 0.01 eV on average (0.4% of their size, and 0.03 eV at most), and 21 vacancies' formation energies by 0.03 eV on average (1.4% of their size, and 0.13 eV at most). Cells of twice the size moved 14 barriers by 0.09 eV on average (3.0% of their size, and 0.39 eV at most), and 12 vacancies' formation energies by 0.07 eV on average (2.3% of their size, and 0.29 eV at most). VASP in our DFT code's place moved 7 barriers by 0.01 eV on average (0.3% of their size, and 0.02 eV at most), and 4 vacancies' formation energies by 0.01 eV on average (0.3% of their size, and 0.02 eV at most). The search can miss a lower path or form. Of 53 routes that a test searched again, twice as hard and with other potentials, 4 ended with a saddle or a resting form over 0.1 eV lower, and 2 with one that much higher, by up to 23% of the barrier. Binding energies are less sure in proportion. The denser mesh moved 7 of them by 0.03 eV on average (9% of their size, and 0.06 eV at most), and the larger cells moved 10 by 0.04 eV (10%, and 0.14 eV at most).", "doubts": ["Some of these results are doubtful; see the notes after them."], "host": {"name": "IrO₂", "structure": "rutile", "space_group": "P4_2/mnm (136)", "r²SCAN lattice constants, Å": [4.488, 4.488, 3.161], "r²SCAN bulk modulus, GPa": 305, "supercell": "144 sites, at least 12.69 Å from their images", "formation energy, eV per atom": {"r²SCAN": -0.95, "PBEsol": -0.88, "RPBE": -0.61, "optB86b-vdW": -0.95}, "r²SCAN mean Bader charges, e": {"Ir": 1.86, "O": -0.93}, "r²SCAN chemical potentials, in eV from the pure elements'": {"Ir-rich": {"Ir": 0.0, "O": -1.43}, "O-rich": {"Ir": -2.86, "O": 0.0}}}, "values": {"migration barrier, eV": {"r²SCAN": 4.57, "PBEsol": 4.44, "RPBE": 3.88, "optB86b-vdW": 4.31}, "vacancy's formation energy, eV": {"against pure Ir": {"r²SCAN": 3.88, "PBEsol": 2.99, "RPBE": 2.2, "optB86b-vdW": 3.08}, "Ir-rich": {"r²SCAN": 3.88, "PBEsol": 2.99, "RPBE": 2.2, "optB86b-vdW": 3.08}, "O-rich": {"r²SCAN": 1.02, "PBEsol": 0.34, "RPBE": 0.38, "optB86b-vdW": 0.24}}, "activation energy with equilibrium vacancies, eV": {"Ir-rich": {"r²SCAN": 8.38, "PBEsol": 7.36, "RPBE": 6.01, "optB86b-vdW": 7.32}, "O-rich": {"r²SCAN": 5.53, "PBEsol": 4.71, "RPBE": 4.18, "optB86b-vdW": 4.48}}, "binding energy of the lowest pair, eV": {"r²SCAN": 0.06, "PBEsol": 0.07, "RPBE": 0.07, "optB86b-vdW": 0.06}, "activation energy at a fixed concentration of vacancies, eV": {"r²SCAN": 4.5, "PBEsol": 4.37, "RPBE": 3.81, "optB86b-vdW": 4.24}, "r²SCAN binding energy of a pair 5.49 Å apart, partly with the quicker settings, eV": 0.0, "the path's highest hop that moves the guest": {"in which": "the guest moves 2.24 Å", "its top over the lowest pair, eV": {"r²SCAN": 3.45, "PBEsol": 3.19, "RPBE": 2.73, "optB86b-vdW": 3.12}}, "directions": "That barrier is for travel along [1 1 0] or any equivalent. A vacancy that goes further than 5.7 Å from the guest wasn't tried, and might open more directions at that barrier.", "migration barrier in all three dimensions (an upper bound), eV": {"r²SCAN": 4.62, "PBEsol": 4.49, "RPBE": 3.91, "optB86b-vdW": 4.35}, "agreement": "r²SCAN, PBEsol, RPBE and optB86b-vdW put the migration barrier from 3.88 to 4.57 eV, a spread of 15% of r²SCAN's value."}, "rates": {"about": "Each is log₁₀ of a rate in s⁻¹, as ν exp(−E/kT) with that functional's energy. ν is 4.6 THz, the frequency in a sine-shaped well of the limiting hop's r²SCAN height, length and mass. That leaves out the entropy and the number of equivalent hops, which can add two or more decades, and an error of 0.1 eV is 0.75 decades at 400 °C.", "one pair's passages over the highest saddle": {"100 °C": {"r²SCAN": -49.0, "PBEsol": -47.3, "RPBE": -39.7, "optB86b-vdW": -45.5}, "400 °C": {"r²SCAN": -21.5, "PBEsol": -20.6, "RPBE": -16.4, "optB86b-vdW": -19.6}, "800 °C": {"r²SCAN": -8.8, "PBEsol": -8.2, "RPBE": -5.6, "optB86b-vdW": -7.6}}}, "the lowest form, in r²SCAN": {"form": "The guest is on a site of Ir, 0.01 Å from its centre. Empty site: Ir (5.7 Å from the guest).", "guest's nearest atoms' distances, Å": {"O": [1.99, 2.0, 2.02, 2.02, 2.02, 2.02]}, "guest's Bader charge, e": 1.49, "guest's Bader volume, Å³": 11.3, "guest's moment, μB": 0.0, "relaxation volume, Å³": -3.4, "atoms around the guest (x y z from it, Å)": "O -1.41 -1.41 -0.04; O 1.42 1.42 -0.01; O -0.87 0.87 1.60; O 0.88 -0.87 1.60; O -0.84 0.91 -1.60; O 0.91 -0.84 -1.60; Ir -0.03 -0.03 -3.15; Ir 0.00 0.00 3.16; O -3.10 1.39 0.00; O 1.39 -3.10 0.00; O 3.11 -1.38 0.00; O -1.38 3.11 0.00"}, "the highest saddle, in r²SCAN": {"on a hop in which": "an atom of Ir moves 1.64 Å", "that atom's nearest atoms' distances, Å": {"O": [1.76, 1.89, 1.91, 2.15]}, "guest's nearest atoms' distances, Å": {"O": [1.96, 2.0, 2.02, 2.02, 2.05, 2.06]}, "guest's Bader charge, e": 1.44, "guest's Bader volume, Å³": 11.2, "guest's moment, μB": 0.0, "relaxation volume, Å³": 2.0, "atoms around the guest (x y z from it, Å)": "O -1.40 -1.37 0.02; O 0.88 -0.79 -1.61; O -0.84 1.00 1.54; O 0.89 -0.78 1.64; O -0.92 0.92 -1.58; O 1.24 1.64 0.03; Ir -0.44 2.72 0.82; Ir -0.01 0.10 -3.14; Ir 0.02 0.11 3.18; O 1.39 -3.01 0.03; O 3.10 -1.28 0.03; O -3.15 1.46 -0.03; Ir 2.26 -2.14 -1.56; Ir -2.26 -2.16 -1.56; Ir 2.24 -2.14 1.61"}, "path": {"about": "Energies here are r²SCAN's with the quicker settings, over form A, which is the lowest with the final ones. These hops can be repeated without end, and each round advances the guest by 3.17 Å along [1 1 0] on average.", "forms": {"A": {"energy, eV": 0.0, "form": "The guest is on a site of Ir, 0.01 Å from its centre. Empty site: Ir (5.7 Å from the guest)."}, "B": {"energy, eV": 0.04, "form": "The guest is on a site of Ir, 0.0 Å from its centre. Empty site: Ir (4.5 Å from the guest)."}, "C": {"energy, eV": 2.34, "form": "The guest lies off the sites, 1.63 Å from the nearest. Empty sites: Ir (2.2 Å from the guest), Ir (2.2 Å from the guest)."}, "D": {"energy, eV": 2.29, "form": "The guest is on a site of Ir, 0.06 Å from its centre. Empty or shared sites: Ir (3.5 Å from the guest), Ir (4.4 Å from the guest). An atom of Ir (3.6 Å from the guest) lies off the sites, 1.84 Å from an atom of O."}, "E": {"energy, eV": 4.27, "form": "The guest is on a site of Ir, 0.09 Å from its centre. Empty or shared sites: Ir (3.6 Å from the guest), Ir (4.6 Å from the guest). An atom of Ir (2.8 Å from the guest) lies off the sites, 1.78 Å from an atom of O."}, "F": {"energy, eV": 0.05, "form": "The guest is on a site of Ir, 0.04 Å from its centre. Empty site: Ir (3.5 Å from the guest)."}}, "hops": [{"from": "B", "to": "C", "in which": "the guest moves 2.24 Å", "top, eV": 3.5}, {"from": "C", "to": "B", "in which": "the guest moves 2.24 Å", "top, eV": 3.5}, {"from": "B", "to": "D", "in which": "an atom of Ir moves 1.25 Å", "top, eV": 3.1}, {"from": "D", "to": "E", "in which": "an atom of Ir moves 1.64 Å", "top, eV": 4.57}, {"from": "E", "to": "F", "in which": "an atom of Ir moves 1.79 Å", "top, eV": 4.61}, {"from": "F", "to": "E", "in which": "an atom of Ir moves 1.79 Å", "top, eV": 4.61}, {"from": "E", "to": "D", "in which": "an atom of Ir moves 1.64 Å", "top, eV": 4.57}, {"from": "D", "to": "B", "in which": "an atom of Ir moves 1.25 Å", "top, eV": 3.1}]}, "notes_on_the_results": {"doubts": ["The final run for another saddle fell 0.11 eV into another electronic or magnetic state, and the atoms weren't relaxed again."]}, "run_times": ["r²SCAN relaxation of the perfect supercell, in our DFT code (144 atoms): 59 s on 16 vCPUs (AMD EPYC).", "r²SCAN single points at the full cutoff, on the fine mesh with a search for lower electronic states, and on the coarse mesh, in our DFT code, 2 runs (143 to 144 atoms): 539 to 2,387 s each on 32 vCPUs (AMD EPYC).", "single points in PBEsol, RPBE, optB86b-vdW, in our DFT code, 2 runs (143 to 144 atoms): 159 to 240 s each on 8 vCPUs (AMD EPYC).", "relaxations of a reference crystal or molecule in each functional, in our DFT code, 8 runs (1 to 6 atoms): 6 to 46 s each on 8 vCPUs (AMD EPYC, Intel Xeon 6975P-C).", "a search for forms and paths with the learned potential PET-MAD-S 1.6, which only proposes structures (143 atoms): 4,520 s on 8 vCPUs (AMD EPYC).", "a stretch of the search for the lowest path, which is many r²SCAN relaxations and elastic bands, in our DFT code (143 atoms): 610 s on one H100.", "r²SCAN single points at the full cutoff, on the fine mesh with a search for lower electronic states, and on the coarse mesh, in our DFT code, 8 runs (143 to 144 atoms): 51 to 166 s each on one H100.", "single points in PBEsol, RPBE, optB86b-vdW, in our DFT code, 2 runs (143 to 144 atoms): 13 to 248 s each on one H100.", "a search for single sites' forms with the learned potential PET-MAD-S 1.6, which only proposes structures, 2 runs (143 to 144 atoms): 258 to 1,328 s each on 4 vCPUs (AMD EPYC).", "r²SCAN relaxations of one site, in our DFT code, 2 runs (143 to 144 atoms): 71 to 217 s each on 8 vCPUs (AMD EPYC, AMD EPYC 9755)."]}